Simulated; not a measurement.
{"material": "amorphous Zn₅₂Ga₂₉W₁₉ oxide", "family": "amorphous oxide semiconductors", "design": {"base": "Zn", "second": "W", "second_percent": 19, "third": "Ga", "third_percent": 29, "fourth": null, "fourth_percent": 0}, "nominal_atomic_percent": {"Ga": 11.49, "O": 60.4, "W": 7.52, "Zn": 20.59}, "method": "One cell of this glass, which learned potentials quenched from the melt and DFT then relaxed. One cell's values scatter about the glass's. Springs kept the hot anions from pairing. So fast a quench leaves more disorder than a real glass has, and the composition may really crystallise or unmix. VASP then calculated the cells in r²SCAN+rVV10 at one k-point, without spin. A cell counts as relaxed if no force is over 0.15 eV/Å. A learned potential proposes how the ions follow a strain or a field, and directions in which it slides are pinned. That can leave one cell's modulus a fifth too high. The moduli are Voigt's averages, an upper bound. Neighbours are counted within 1.32 times the cation's usual distance to its three nearest anions, and their means are over the cations. The mean bond length averages each kind of bond's median. The formation energy is from the elements' crystals and molecules, whose runs had their own cutoff and k-meshes, with no correction. The electrons' responses are plain r²SCAN's. ε∞ is from our DFT code, by perturbation theory on a 3×3×3 mesh, with the cells as VASP had relaxed them. The ions' part of κ is VASP's, with Born charges from a finite field at one k-point. The spectrum is VASP's, of independent electrons on a 3×3×3 mesh, with the empty bands raised by HSE06's shift. Tauc's line is fitted where α is 30,000 to 200,000 per cm, and no gap is given where it ends well below the cells' lowest transitions. The index is at 633 nm, from our DFT code's ε∞, with that spectrum's dispersion.", "check_against_measurements": {"summary": "Against measurements on dense films and bulk glasses of oxides and oxynitrides, this method's mean error, and its root-mean-square error in a change, were: density 1% low and 5% (45 cases); Young's modulus 18% low and 21% (29 cases); index 1% high and 3% (34 cases); dielectric constant κ 3% low and 37% (76 cases); Tauc gap 13% low and 23% (31 cases, and 1 with no value). Over amorphous materials of all sorts, they were 1% high and 2% for 50 bond lengths, and 1% high and 13% for 53 coordination numbers. No formation energy or thermal conductivity was compared. Those cases had ε∞ from VASP's finite field at one k-point, so the index and κ with our DFT code's ε∞ haven't been compared with measurements.", "properties": {"density": {"bar": "met", "least_change_taken_as_resolved": "12%"}, "Young's modulus": {"bar": "missed, with an error in a change of 21% (23% among films), against a bar of 11% and 64% for predicting no change", "least_change_taken_as_resolved": "26%"}, "refractive index": {"bar": "missed, with an error in a change of 4.1% among films, against a bar of 3.5% and 19% for predicting no change", "least_change_taken_as_resolved": "7%"}, "dielectric constant κ": {"bar": "missed, with an error in a change of 37% (45% among films), against a bar of 15% and 90% for predicting no change", "least_change_taken_as_resolved": "57%"}, "mean bond length": {"bar": "missed, with an error in a change of 2.7% among films, against a bar of 2% and 22% for predicting no change", "least_change_taken_as_resolved": "4%"}, "mean coordination number": {"bar": "missed, with an error in a change of 13% (15% among films), against a bar of 10% and 69% for predicting no change", "least_change_taken_as_resolved": "17%"}}}, "atoms_in_the_cell": {"Ga": 10, "O": 60, "W": 8, "Zn": 21}, "density_g_per_cm3": 5.955, "youngs_modulus_gpa": 85.781, "mean_coordination": 4.564, "mean_bond_length_angstrom": 1.934, "formation_energy_ev_per_atom": -1.914, "static_dielectric_constant": 13.478, "refractive_index": 2.011, "bulk_modulus_gpa": 86.018, "shear_modulus_gpa": 32.157, "electronic_dielectric_constant": 3.879, "hse06_gap_between_levels_at_gamma_ev": 3.977, "failures": [], "structure_from_the_learned_potential": {"cubic_cell_side_angstrom": 10.845, "positions_angstrom": {"Ga": [[9.98, 10.175, 2.448], [8.312, 2.313, 5.796], [8.392, 6.957, 9.775], [5.567, 6.504, 4.39], [8.07, 2.17, 10.033], [9.743, 0.509, 7.918], [9.147, 5.221, 7.311], [9.943, 7.103, 1.621], [2.896, 4.81, 4.324], [3.04, 7.711, 6.144]], "O": [[10.155, 7.569, 9.243], [9.076, 2.251, 8.524], [4.425, 8.4, 10.345], [7.823, 5.912, 8.397], [2.644, 9.38, 5.512], [7.236, 3.306, 2.448], [2.933, 8.105, 1.816], [8.035, 8.829, 4.467], [0.051, 0.923, 2.459], [9.319, 6.005, 0.281], [4.859, 2.037, 2.73], [3.037, 10.699, 3.048], [0.869, 0.69, 4.99], [9.169, 2.16, 0.682], [9.23, 2.067, 4.159], [3.536, 2.121, 8.805], [2.065, 2.926, 3.998], [5.6, 10.298, 8.442], [10.056, 8.87, 1.168], [3.819, 6.554, 4.941], [4.658, 3.448, 0.284], [1.815, 6.92, 7.287], [2.122, 2.341, 1.139], [8.723, 0.627, 6.357], [8.136, 10.654, 2.582], [0.783, 6.371, 1.796], [6.976, 3.748, 9.864], [0.328, 3.592, 10.459], [9.842, 6.564, 6.234], [4.177, 7.986, 7.675], [5.942, 5.096, 3.274], [3.636, 1.326, 6.105], [3.665, 0.019, 10.533], [6.165, 7.725, 3.097], [6.616, 2.238, 4.914], [10.761, 4.834, 8.144], [2.979, 5.168, 2.492], [0.724, 1.23, 7.994], [2.668, 4.094, 6.96], [4.402, 3.824, 4.81], [5.508, 3.373, 7.262], [8.971, 10.501, 9.329], [5.743, 10.353, 4.433], [1.984, 6.222, 10.314], [0.483, 0.736, 10.7], [4.313, 6.12, 0.537], [6.751, 6.428, 5.737], [10.603, 9.238, 3.886], [2.53, 10.017, 8.352], [8.149, 4.02, 6.37], [6.712, 5.863, 0.604], [6.667, 1.069, 10.437], [9.123, 6.217, 3.085], [10.814, 3.369, 2.559], [10.597, 9.696, 6.996], [5.765, 9.664, 1.684], [7.37, 8.325, 10.426], [1.28, 5.554, 4.68], [0.028, 3.23, 5.723], [4.834, 5.402, 8.903]], "W": [[4.171, 9.391, 8.9], [5.61, 4.752, 10.422], [0.346, 2.26, 0.854], [5.787, 3.206, 3.676], [0.318, 2.266, 4.279], [3.853, 2.772, 7.155], [2.663, 6.442, 1.257], [6.75, 9.524, 3.277]], "Zn": [[8.432, 1.819, 2.405], [8.492, 6.95, 4.922], [0.061, 2.96, 8.508], [3.924, 10.77, 4.835], [0.11, 5.642, 10.0], [9.499, 9.928, 5.387], [6.475, 5.078, 7.108], [2.956, 1.764, 2.709], [1.475, 10.655, 6.737], [1.544, 9.797, 3.871], [10.798, 7.835, 7.419], [4.84, 1.583, 10.44], [3.102, 6.328, 8.706], [10.071, 9.281, 10.149], [0.952, 5.229, 6.51], [5.91, 7.756, 0.762], [3.789, 9.922, 1.394], [0.078, 5.182, 3.272], [7.705, 5.203, 2.158], [2.043, 0.776, 9.513], [7.142, 10.149, 9.837]]}}, "structure_relaxed_by_dft": {"cubic_cell_side_angstrom": 10.787, "positions_angstrom": {"Ga": [[9.904, 10.093, 2.525], [8.256, 2.351, 5.892], [8.441, 7.08, 9.744], [5.536, 6.55, 4.337], [8.079, 1.926, 9.832], [9.666, 0.457, 7.782], [9.039, 5.252, 7.334], [9.931, 7.094, 1.58], [2.898, 4.829, 4.277], [3.028, 7.699, 6.128]], "O": [[10.079, 7.878, 9.256], [8.978, 2.274, 8.229], [4.498, 8.389, 10.349], [7.758, 5.995, 8.425], [2.651, 9.376, 5.501], [7.157, 3.275, 2.445], [2.934, 8.026, 1.746], [7.966, 8.699, 4.381], [0.034, 0.905, 2.507], [9.358, 5.99, 0.212], [4.797, 2.0, 2.783], [2.986, 10.642, 3.03], [0.795, 0.675, 4.985], [9.115, 2.019, 0.619], [9.185, 2.267, 4.174], [3.504, 2.136, 8.762], [2.033, 2.911, 3.937], [5.564, 10.205, 8.36], [9.92, 8.87, 1.185], [3.769, 6.56, 4.87], [4.715, 3.428, 0.269], [1.763, 6.901, 7.215], [2.119, 2.184, 0.997], [8.632, 0.58, 6.22], [8.103, 10.684, 2.705], [0.825, 6.317, 1.726], [7.038, 3.618, 9.734], [0.303, 3.406, 10.321], [9.796, 6.568, 6.241], [4.172, 7.856, 7.654], [5.893, 5.073, 3.303], [3.479, 1.373, 6.082], [3.623, 10.777, 10.452], [6.058, 7.729, 2.955], [6.584, 2.225, 4.934], [10.679, 4.85, 8.127], [3.019, 5.08, 2.428], [0.722, 1.19, 7.984], [2.713, 4.253, 7.069], [4.346, 3.801, 4.866], [5.519, 3.288, 7.212], [8.802, 10.684, 9.326], [5.71, 10.274, 4.555], [2.032, 6.038, 10.191], [0.441, 0.506, 10.687], [4.381, 6.075, 0.472], [6.679, 6.488, 5.723], [10.564, 9.086, 3.901], [2.497, 9.889, 8.328], [8.058, 4.122, 6.289], [6.778, 5.735, 0.605], [6.579, 1.029, 10.402], [9.111, 6.158, 3.042], [0.001, 3.305, 2.44], [10.518, 9.668, 6.947], [5.706, 9.838, 1.767], [7.317, 8.288, 10.535], [1.241, 5.496, 4.596], [0.125, 3.194, 5.811], [4.929, 5.338, 8.772]], "W": [[4.154, 9.281, 8.857], [5.726, 4.671, 10.304], [0.309, 2.139, 0.838], [5.741, 3.185, 3.704], [0.309, 2.267, 4.299], [3.826, 2.814, 7.125], [2.714, 6.352, 1.178], [6.679, 9.547, 3.285]], "Zn": [[8.391, 1.845, 2.4], [8.464, 6.862, 4.889], [0.06, 2.951, 8.281], [3.9, 0.014, 4.791], [0.164, 5.437, 10.025], [9.385, 9.778, 5.347], [6.354, 5.167, 7.122], [2.909, 1.765, 2.639], [1.507, 10.609, 6.716], [1.536, 9.718, 3.874], [10.764, 7.83, 7.466], [4.776, 1.566, 10.403], [3.07, 6.028, 8.5], [10.149, 9.601, 10.175], [0.85, 5.267, 6.423], [5.87, 7.59, 0.859], [3.738, 9.854, 1.379], [0.098, 5.116, 3.15], [7.675, 5.148, 2.21], [2.026, 0.743, 9.484], [7.022, 10.034, 9.885]]}}, "run_times": ["r²SCAN response to a field in our DFT code, 4 runs (99 to 104 atoms): 30 to 37 s each on one H100."]}